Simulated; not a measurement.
{"title": "SiCl₂ leaving (*O)(*Si)(*SiCl)SiCl, with its neighbour's Cl, on Si(100)-(2×1), with one Cl on each dimer atom", "sort": "elimination of a divalent product", "process": "chemical etching, by neutral molecules or atoms in a vacuum, with no ions, light or solvent", "equation": "(*O)(*Si)(*SiCl)SiCl → the surface without it + SiCl₂(g)", "notation": "A star marks an atom that is bound to the rest of the solid, a dot a dangling bond, and (g) one molecule or atom in the gas.", "surface": "Si(100)-(2×1), with one Cl on each dimer atom. An O atom was put into one of the reacting atom's bonds to the solid.", "series": [{"series": "A surface atom takes its neighbour's end group and leaves with two (the surface: Si(100)-(2×1), with one Cl on each dimer atom; the site: 1; the atom's end groups: Cl; the atom's bonds to the solid: 3; the group that moves: Cl)", "what_changes": "the O atoms in its back bonds", "here": "1"}, {"series": "A surface atom takes its neighbour's end group and leaves with two (the surface: Si(100)-(2×1), with one X on each dimer atom; the site: 1; the atom's end groups: X; the atom's bonds to the solid: 3; the O atoms in its back bonds: 1; the group that moves: X)", "what_changes": "the halogen X", "here": "Cl"}], "method": {"slab": "The slab was cut from the bulk crystal, with 7 atomic layers and an H-capped back. The lowest 2 layers and their H are held. For this record DFT relaxed all but the 32 held atoms of the slab's 81 (Si₅₆H₁₆OCl₈), in a periodic cell of 10.87 by 10.87 Å at 90° (1.18 nm²) that is 25 Å high. The cell's sides and the held atoms' places were set beforehand, with our DFT code, another plane-wave PAW code.", "dft": "Plane-wave PAW DFT in VASP 6.6.1, with a cutoff of 500 eV, a 2×2 mesh of k-points shifted from Γ by 0.5 and 0.5 of a step, Gaussian smearing of 0.01 eV and a dipole correction. Each gas is one molecule in a box, at the same cutoff. The PAW datasets are VASP's Cl_h, H_GW, O_GW_new and Si, whose projectors are applied in real space on slabs. Structures were converged on r²SCAN+rVV10's own forces, to 0.03 eV/Å unless a doubt says otherwise, by our optimiser, in which a learned potential only chooses the next point. Each energy is then a single point from a fresh start, with its total moment held at a whole number. Where a closed shell on a slab had orbitals that polarise easily, or a narrow gap, a start with opposed moments was tried too, and a triplet if that won, if the gap was narrow or, in r²SCAN+rVV10, if one atom had filled and empty levels close together. A molecule with a small gap was tried at other total moments. Other methods began from r²SCAN+rVV10's moments, and on a slab kept an open shell's total. The lowest state is given, and that search can miss a lower one. The values in HSE06-D3(BJ), rev-vdW-DF2 and RPBE are such single points on r²SCAN+rVV10's structures, and not those methods' own minima or saddles. RPBE has no dispersion term, so can put a state that dispersion binds, as it does a large adsorbed molecule, far too high. Short launches in RPBE start each run, seed its spins, and print the charges of r²SCAN+rVV10's orbitals, which they then hold still. Their energies and forces, of which VASP can warn, aren't used. HSE06's exact exchange is on VASP's coarser grid (PRECFOCK = Fast), which by an estimate puts about 1% of such cases off by 0.02 to 0.05 eV, or over 10% of a small value.", "search": "Paths were searched with the potential PET-MAD (PET-MAD-S 1.6, learned from r²SCAN without spin), with D3(BJ) added. From 3 choices of reacting atoms it relaxed 367 poses with the bonds half made, tried to climb from 13 of them to saddles, and drove the bonds from 30 other starts, and found 30 paths, repeats included. The choices were of these sorts: directly; with the two other neighbours drawn together; with the giver drawn towards the vacancy. 8 of the lowest paths were then tried in DFT. The record gives the lowest, preferring those without side reactions. Each saddle has a negative curvature in DFT, and was followed down on both sides. A lower path, or another reaction altogether, may exist. Beside those counts, a second search from 23 new starts, with another learned potential, offered DFT two further paths. The lowest product was also sought by a second search, from new starts.", "clusters": "A value “on a cluster” is the slab's in HSE06-D3(BJ), plus the named method's less HSE06-D3(BJ)'s on H16Cl2OSi12, which is cut from each structure around the reacting atoms, with H on its 16 cut bonds. A gas is its own cluster. Those runs are PySCF's, all-electron and scalar-relativistic (X2C), with density fitting and no counterpoise correction. The functionals are in x2c-TZVPPall with added diffuse functions, and the VV10 and rVV10 terms are evaluated on densities that were converged without them. Whatever the cluster leaves out, such as most of a molecule's binding by dispersion, stays the hybrid's. As a test of the cut, the change from r²SCAN+rVV10 to HSE06-D3(BJ) in the barrier differs by 0.12 eV between cluster and slab, or 3% of that value. In six steps of deposition, ωB97M-V's values on a cluster lay a mean 0.07 eV (6%) from its values on the whole slab in our DFT code, mostly binding more, and 0.19 eV (25%) for one adsorption.", "zero_point_terms": "They are harmonic, from the vibrations of 12 atoms at and around the reacting bonds, with all the others held. DFT's are from central differences of 0.03 Å, which soften the turning of an X–H, so that a free H₂'s or HF's reads up to about 200i cm⁻¹. "}, "known_errors": ["Against seven measured activation energies of eliminations from silanes, halodisilanes and germanes in the gas, r²SCAN+rVV10 with zero-point terms was off by 0.18 eV on average (8%), and missed our mark on the changes between like reactions (0.28 eV off, or about 100% of their mean size). On those molecules ωB97M-V (7%) and CCSD(T) (5%) met our marks. Taking SiF₂, SiCl₂, GeCl₂ or GeBr₂ out of a whole dimer on a perfect (100) terrace needed about twice the energy that their measured desorption temperatures imply (2.1 eV or 93% more, for an assumed prefactor of 10¹⁴ per second), which missed our mark, so a real face probably loses them by another route. These checks, and any counts of repeated searches, are from calculations in our DFT code, another code. The quickest 26 of 28 steps that were searched afresh in both codes had the same sort of outcome, though in one a search found only a part of the path. Their r²SCAN+rVV10 barriers and other energies differed by a mean 0.018 eV (under 2%), and by at most 0.05 eV but for two reaction energies (0.13 and 0.28 eV), whose searches probably found different products. The other 2 weren't compared.", "In a random 44 steps with a whole barrier, a harder search from another seed moved that by a mean 0.04 eV (3%), and lowered no highest saddle by over 0.05 eV, but in two it found only a barrier 0.3 or 0.5 eV (5 or 48%) higher. Of eight with a partial or stray path, it lowered one by 1.05 eV (75% of those barriers' mean). Of 11 with no barrier, it gave a saddle in one. ", "Energies are electronic ones, extrapolated to no smearing, with no zero-point, thermal or entropy terms and no spin–orbit coupling. They hold for this slab and coverage, and the slab's size wasn't varied for this case."], "doubts": ["This takes an atom from a perfect terrace, and leaves its neighbour stranded beside the vacancy. On a real face that neighbour can move away, and atoms at steps and defects can leave first, which weren't calculated.", "Some of these results are doubtful; see the notes after them."], "reacting_bonds": {"mechanism_searched": "The reacting Si atom takes Cl from a neighbour to which it's bonded, and parts from all three of its neighbours.", "site_and_mechanism": "with the two other neighbours drawn together", "bonds_to_form": ["Si49–Cl76"], "bonds_to_break": ["Si52–Cl76", "Si49–Si41", "Si49–Si52", "Si49–O81"], "pairs_that_the_search_drew_together": ["Si41–O81"]}, "outcome": "4 saddles were found on the path. The step's largest rise is from the surface before the step to the products apart.", "values": [{"quantity": "barrier", "definition": "The energy of saddle 4 less that of the surface before the step. It's the path's largest rise from a minimum to a later saddle.", "eV": {"r²SCAN+rVV10": 4.19, "HSE06-D3(BJ)": 4.28, "rev-vdW-DF2": 3.52, "RPBE": 3.25, "ωB97M-V on a cluster": 3.84}, "agreement": "The slab's 3 methods with dispersion span 0.76 eV, or 18% of r²SCAN+rVV10's value.", "zero_point_term_to_add_eV": {"r²SCAN+rVV10": -0.1}}, {"quantity": "reverse barrier", "definition": "The energy of saddle 1 less that of intermediate 1. It's the largest such rise on the way back from the path's end. Each method takes its own largest such value, among the sound states that it calculated, so in rev-vdW-DF2 it's from the path's end to saddle 4.", "eV": {"r²SCAN+rVV10": 0.39, "HSE06-D3(BJ)": 0.38, "rev-vdW-DF2": 0.15, "RPBE": 0.17, "ωB97M-V on a cluster": null}, "agreement": "The slab's 3 methods with dispersion span 0.24 eV, or 62% of r²SCAN+rVV10's value.", "zero_point_term_to_add_eV": {"r²SCAN+rVV10": -0.02}}, {"quantity": "largest rise", "definition": "Each method's own largest rise from one state to a later one, between the reactants and the products, among the states that it calculated. In r²SCAN+rVV10 it's from the surface before the step to the products apart.", "eV": {"r²SCAN+rVV10": 4.57, "HSE06-D3(BJ)": 4.83, "rev-vdW-DF2": 3.91, "RPBE": 3.43, "ωB97M-V on a cluster": 4.29}, "agreement": "The slab's 3 methods with dispersion span 0.92 eV, or 20% of r²SCAN+rVV10's value.", "zero_point_term_to_add_eV": {"r²SCAN+rVV10": -0.12}}, {"quantity": "reaction energy", "definition": "The energy of the products apart less that of the surface before the step. It's negative where the step releases energy. The surface after is the lowest of 2 relaxed forms.", "eV": {"r²SCAN+rVV10": 4.57, "HSE06-D3(BJ)": 4.83, "rev-vdW-DF2": 3.91, "RPBE": 2.97, "ωB97M-V on a cluster": 4.29}, "agreement": "The slab's 3 methods with dispersion agree on the sign, and span 0.92 eV, or 20% of r²SCAN+rVV10's value. RPBE, without dispersion, has the same sign as r²SCAN+rVV10.", "zero_point_term_to_add_eV": {"r²SCAN+rVV10": -0.12}}, {"quantity": "reaction energy before anything leaves", "definition": "The energy of the path's end less that of the surface before the step.", "eV": {"r²SCAN+rVV10": 4.01, "HSE06-D3(BJ)": 4.12, "rev-vdW-DF2": 3.37, "RPBE": 3.43, "ωB97M-V on a cluster": 3.64}, "agreement": "The slab's 3 methods with dispersion agree on the sign, and span 0.75 eV, or 19% of r²SCAN+rVV10's value. RPBE, without dispersion, has the same sign as r²SCAN+rVV10.", "zero_point_term_to_add_eV": {"r²SCAN+rVV10": -0.09}}, {"quantity": "desorption energy of what leaves", "definition": "The energy of the products apart less that of the path's end. It includes the surface's relaxation afterwards, and no barrier to it was searched for.", "eV": {"r²SCAN+rVV10": 0.56, "HSE06-D3(BJ)": 0.71, "rev-vdW-DF2": 0.55, "RPBE": -0.45, "ωB97M-V on a cluster": 0.65}, "agreement": "The slab's 3 methods with dispersion agree on the sign, and span 0.16 eV, or 29% of r²SCAN+rVV10's value. RPBE, without dispersion, has the opposite sign to r²SCAN+rVV10.", "zero_point_term_to_add_eV": {"r²SCAN+rVV10": -0.03}}], "rate_constants": {"about": "log₁₀ of rates in s⁻¹ over one saddle at one site, by harmonic transition-state theory. Each takes its method's energies, and r²SCAN+rVV10's quantum vibrations of the atoms that the zero-point terms cover, with those under 50 cm⁻¹ raised to that. The spread is that of the methods with dispersion. It isn't the whole error, since tunnelling, other paths, anharmonic motion and the other atoms' entropy are left out. None is given where a barrier is too low for the theory, or from a molecule that the method binds by under 3kT. They haven't been checked against measurements, and aren't rates of growth or etching.", "tables": [{"of": "From the surface before the step over saddle 4. The products lie above this saddle, so the whole step can be far slower.", "rates": [{"celsius": 25, "log10_per_second": {"r²SCAN+rVV10": -55.0, "HSE06-D3(BJ)": -56.6, "rev-vdW-DF2": -43.7, "RPBE": -39.1, "ωB97M-V on a cluster": -49.2}, "spread_in_decades": 12.9}, {"celsius": 250, "log10_per_second": {"r²SCAN+rVV10": -24.9, "HSE06-D3(BJ)": -25.8, "rev-vdW-DF2": -18.5, "RPBE": -15.8, "ωB97M-V on a cluster": -21.6}, "spread_in_decades": 7.3}, {"celsius": 600, "log10_per_second": {"r²SCAN+rVV10": -8.8, "HSE06-D3(BJ)": -9.4, "rev-vdW-DF2": -5.0, "RPBE": -3.4, "ωB97M-V on a cluster": -6.9}, "spread_in_decades": 4.4}]}, {"of": "Backwards from intermediate 1 over saddle 1. In rev-vdW-DF2 another of the path's rises is larger, so there the step can be slower than this.", "rates": [{"celsius": 25, "log10_per_second": {"r²SCAN+rVV10": 6.4, "HSE06-D3(BJ)": 6.5, "rev-vdW-DF2": 11.1, "RPBE": 10.0}, "spread_in_decades": 4.7}, {"celsius": 250, "log10_per_second": {"r²SCAN+rVV10": 9.2, "HSE06-D3(BJ)": 9.2, "rev-vdW-DF2": 11.9, "RPBE": 11.2}, "spread_in_decades": 2.7}, {"celsius": 600, "log10_per_second": {"r²SCAN+rVV10": 10.7, "HSE06-D3(BJ)": 10.7, "rev-vdW-DF2": 12.3, "RPBE": 11.9}, "spread_in_decades": 1.6}]}]}, "notes": ["Where two minima follow each other on the path, the saddle between them wasn't located. They can differ in conformation or in bonding.", "A separate search over sites and conformers found no product of this equation alone that lies more than 0.05 eV below this path's.", "ωB97M-V on a cluster gave no energy for intermediate 1. A closed shell or a doublet on the cluster can't stand for the slab's spin."], "states": {"about": "All of these are r²SCAN+rVV10's, unless a key names another method. An atom's number is its place in the cell, and a bonded neighbour is any atom within about 1.3 times the sum of the covalent radii, which at a saddle can be a mere contact. Energies count from the surface before the step, with any arriving gas far away. An imaginary wavenumber is from DFT's curvature along a direction that the optimiser's model gave, so its size is roughly a lower limit. An atom's moment is that within its Voronoi cell. A slab's gap and edges are those of the whole thin slab at its k-points, surface states and underside included, so they aren't the material's own. Those points omit Γ, so they can overstate even the slab's gap, and serve only to compare states. Where a molecule has no bound empty level, its LUMO is a state of its box. The dipole is the whole cell's, and is positive where its positive end is on top. Bader's charges are left out where their basins were doubtful, and on a slab with covalent bonds between like atoms, where their signs can mislead. Hirshfeld's are on another scale, and are usually several times smaller. ", "in_order": [{"state": "the surface before the step", "is": "a minimum", "energy_eV": 0.0, "lengths_Å": {"Si49–Cl76": 3.68, "Si52–Cl76": 2.06, "Si49–Si41": 2.35, "Si49–Si52": 2.41, "Si49–O81": 1.63, "Si41–O81": 3.2}, "bonded_neighbours_Å": {"Si41": "Si50 2.33, Si37 2.35, Si49 2.35, Si34 2.39", "Si49": "O81 1.63, Cl73 2.04, Si41 2.35, Si52 2.41", "Si52": "Cl76 2.06, Si44 2.35, Si43 2.36, Si49 2.41", "Cl76": "Si52 2.06", "O81": "Si49 1.63, Si48 1.65"}, "hirshfeld_charges_e": {"Si41": -0.02, "Si49": 0.24, "Si52": 0.09, "Cl76": -0.09, "O81": -0.3}, "gap_eV": {"r²SCAN+rVV10": 1.71, "HSE06-D3(BJ)": 2.16}, "band_edges_from_the_vacuum_eV": {"r²SCAN+rVV10": {"highest_filled": -6.27, "lowest_empty": -4.56}, "HSE06-D3(BJ)": {"highest_filled": -6.58, "lowest_empty": -4.42}}, "dipole_e_Å": -0.66, "angles_deg": {"Si49–O81–Si48": 133}}, {"state": "the path's start", "is": "a minimum", "energy_eV": 0.0, "lengths_Å": {"Si49–Cl76": 3.67, "Si52–Cl76": 2.06, "Si49–Si41": 2.35, "Si49–Si52": 2.41, "Si49–O81": 1.63, "Si41–O81": 3.21}}, {"state": "saddle 1", "is": "a saddle", "energy_eV": 2.51, "lengths_Å": {"Si49–Cl76": 2.13, "Si52–Cl76": 3.12, "Si49–Si41": 2.8, "Si49–Si52": 2.36, "Si49–O81": 1.63, "Si41–O81": 3.08}, "angles_deg": {"Si52–Cl76–Si49": 49, "Si41–Si49–Cl76": 170, "Si52–Si49–Cl76": 88, "O81–Si49–Cl76": 103}, "bonded_neighbours_Å": {"Si41": "Si37 2.35, Si50 2.35, Si34 2.41, Si49 2.80", "Si49": "O81 1.63, Cl73 2.03, Cl76 2.13, Si52 2.36, Si41 2.80", "Si52": "Si44 2.31, Si43 2.35, Si49 2.36", "Cl76": "Si49 2.13", "O81": "Si49 1.63, Si48 1.65"}, "hirshfeld_charges_e": {"Si41": -0.04, "Si49": 0.27, "Si52": 0.14, "Cl76": -0.12, "O81": -0.3}, "gap_eV": {"r²SCAN+rVV10": 0.59, "HSE06-D3(BJ)": 0.97}, "dipole_e_Å": -0.67}, {"state": "intermediate 1", "is": "a minimum", "energy_eV": 2.12, "lengths_Å": {"Si49–Cl76": 2.04, "Si52–Cl76": 3.48, "Si49–Si41": 3.67, "Si49–Si52": 2.33, "Si49–O81": 1.64, "Si41–O81": 3.2}, "bonded_neighbours_Å": {"Si41": "Si50 2.33, Si37 2.33, Si34 2.34", "Si49": "O81 1.64, Cl73 2.03, Cl76 2.04, Si52 2.33", "Si52": "Si44 2.33, Si43 2.33, Si49 2.33", "Cl76": "Si49 2.04", "O81": "Si49 1.64, Si48 1.67"}, "hirshfeld_charges_e": {"Si41": 0.03, "Si49": 0.3, "Si52": 0.02, "Cl76": -0.07, "O81": -0.3}, "moments_muB": {"cell": 0.0, "Si52": -0.69, "Si41": 0.6}, "gap_eV": {"r²SCAN+rVV10": 1.0, "HSE06-D3(BJ)": 1.36}, "dipole_e_Å": -0.59}, {"state": "saddle 2", "is": "a saddle", "energy_eV": 2.55, "lengths_Å": {"Si49–Cl76": 2.05, "Si52–Cl76": 3.57, "Si49–Si41": 3.32, "Si49–Si52": 2.32, "Si49–O81": 1.75, "Si41–O81": 2.33}, "angles_deg": {"Si52–Cl76–Si49": 38, "Si41–Si49–Cl76": 141, "Si52–Si49–Cl76": 110, "O81–Si49–Cl76": 106}, "bonded_neighbours_Å": {"Si41": "Si37 2.34, Si34 2.37, Si50 2.40", "Si49": "O81 1.75, Cl76 2.05, Cl73 2.05, Si52 2.32", "Si52": "Si49 2.32, Si44 2.37, Si43 2.37", "Cl76": "Si49 2.05", "O81": "Si49 1.75, Si48 1.78"}, "hirshfeld_charges_e": {"Si41": 0.16, "Si49": 0.26, "Si52": -0.1, "Cl76": -0.06, "O81": -0.26}, "gap_eV": {"r²SCAN+rVV10": 0.65, "HSE06-D3(BJ)": 1.07}, "dipole_e_Å": -0.65}, {"state": "intermediate 2", "is": "a minimum", "energy_eV": 2.5, "lengths_Å": {"Si49–Cl76": 2.05, "Si52–Cl76": 3.63, "Si49–Si41": 3.13, "Si49–Si52": 2.31, "Si49–O81": 1.82, "Si41–O81": 1.92}}, {"state": "saddle 3", "is": "a saddle", "energy_eV": 2.72, "lengths_Å": {"Si49–Cl76": 2.02, "Si52–Cl76": 3.74, "Si49–Si41": 3.47, "Si49–Si52": 2.25, "Si49–O81": 2.45, "Si41–O81": 1.77}, "angles_deg": {"Si52–Cl76–Si49": 31, "Si41–Si49–Cl76": 123, "Si52–Si49–Cl76": 122, "O81–Si49–Cl76": 97}, "bonded_neighbours_Å": {"Si41": "O81 1.77, Si37 2.36, Si34 2.39, Si50 2.47", "Si49": "Cl73 2.02, Cl76 2.02, Si52 2.25", "Si52": "Si49 2.25, Si43 2.37, Si44 2.37", "Cl76": "Si49 2.02", "O81": "Si48 1.77, Si41 1.77"}, "hirshfeld_charges_e": {"Si41": 0.15, "Si49": 0.27, "Si52": -0.06, "Cl76": -0.03, "O81": -0.27}, "gap_eV": {"r²SCAN+rVV10": 1.32, "HSE06-D3(BJ)": 1.76}, "dipole_e_Å": -0.47}, {"state": "intermediate 3", "is": "a minimum", "energy_eV": 2.62, "lengths_Å": {"Si49–Cl76": 2.02, "Si52–Cl76": 3.76, "Si49–Si41": 4.11, "Si49–Si52": 2.23, "Si49–O81": 3.36, "Si41–O81": 1.7}}, {"state": "intermediate 4", "is": "a minimum", "energy_eV": 2.6, "lengths_Å": {"Si49–Cl76": 2.02, "Si52–Cl76": 3.76, "Si49–Si41": 4.3, "Si49–Si52": 2.24, "Si49–O81": 3.47, "Si41–O81": 1.69}}, {"state": "saddle 4", "is": "a saddle", "energy_eV": 4.19, "lengths_Å": {"Si49–Cl76": 2.08, "Si52–Cl76": 3.93, "Si49–Si41": 4.63, "Si49–Si52": 3.61, "Si49–O81": 3.42, "Si41–O81": 1.69}, "angles_deg": {"Si52–Cl76–Si49": 66, "Si41–Si49–Cl76": 130, "Si52–Si49–Cl76": 83, "O81–Si49–Cl76": 136}, "bonded_neighbours_Å": {"Si41": "O81 1.69, Si37 2.35, Si34 2.37, Si50 2.45", "Si49": "Cl76 2.08, Cl73 2.08", "Si52": "Si44 2.37, Si43 2.37", "Cl76": "Si49 2.08", "O81": "Si41 1.69, Si48 1.69"}, "hirshfeld_charges_e": {"Si41": 0.16, "Si49": 0.21, "Si52": 0.11, "Cl76": -0.13, "O81": -0.29}, "gap_eV": {"r²SCAN+rVV10": 1.0, "HSE06-D3(BJ)": 1.54}, "dipole_e_Å": -0.74}, {"state": "the path's end", "is": "a minimum", "energy_eV": 4.01, "lengths_Å": {"Si49–Cl76": 2.09, "Si52–Cl76": 4.09, "Si49–Si41": 4.72, "Si49–Si52": 5.18, "Si49–O81": 3.5, "Si41–O81": 1.69}, "bonded_neighbours_Å": {"Si41": "O81 1.69, Si37 2.35, Si34 2.37, Si50 2.45", "Si49": "Cl73 2.08, Cl76 2.09", "Si52": "Si43 2.36, Si44 2.36", "Cl76": "Si49 2.09", "O81": "Si41 1.69, Si48 1.69"}, "hirshfeld_charges_e": {"Si41": 0.17, "Si49": 0.18, "Si52": 0.11, "Cl76": -0.13, "O81": -0.29}, "gap_eV": {"r²SCAN+rVV10": 1.17, "HSE06-D3(BJ)": 1.69}, "dipole_e_Å": -0.75}, {"state": "the surface after the step", "is": "a minimum", "lengths_Å": {"Si41–O81": 1.7}, "bonded_neighbours_Å": {"Si41": "O81 1.70, Si37 2.35, Si34 2.37, Si50 2.45", "Si52": "Si44 2.35, Si43 2.36", "O81": "Si48 1.69, Si41 1.70"}, "hirshfeld_charges_e": {"Si41": 0.17, "Si52": 0.1, "O81": -0.3}, "gap_eV": {"r²SCAN+rVV10": 1.17, "HSE06-D3(BJ)": 1.69}, "band_edges_from_the_vacuum_eV": {"r²SCAN+rVV10": {"highest_filled": -6.17, "lowest_empty": -5.0}, "HSE06-D3(BJ)": {"highest_filled": -6.47, "lowest_empty": -4.78}}, "dipole_e_Å": -0.61}, {"state": "the leaving gas", "is": "a molecule of SiCl₂", "lengths_Å": {"Si49–Cl76": 2.08}, "bonded_neighbours_Å": {"Si49": "Cl76 2.08, Cl73 2.08", "Cl76": "Si49 2.08"}, "hirshfeld_charges_e": {"Si49": 0.26, "Cl76": -0.13}, "homo_lumo_gap_eV": {"r²SCAN+rVV10": 3.3, "HSE06-D3(BJ)": 4.11}}]}, "structures": {"about": "Positions in Å of the reacting groups and the atoms that hold them, with the vacuum along +z. The minima and saddles are r²SCAN+rVV10's. The slab is periodic in its plane, so two bonded atoms may be printed a cell apart.", "the path's start": "Si34 2.73 8.13 12.50; Si37 5.45 5.45 12.27; Si41 4.22 6.77 13.77; Si43 4.00 1.46 13.74; Si44 6.76 4.14 13.72; Si48 1.24 3.93 13.69; Si49 3.55 5.08 15.26; Si50 6.02 7.71 14.93; Si52 5.02 3.19 14.98; Cl73 3.60 5.57 17.23; Cl76 5.65 2.50 16.81; O81 1.98 4.77 14.90", "saddle 1": "Si34 2.77 8.08 12.54; Si37 5.43 5.48 12.28; Si41 4.12 6.60 13.87; Si43 4.00 1.46 13.77; Si44 6.85 4.18 13.70; Si48 1.21 3.94 13.77; Si49 3.31 4.73 15.80; Si50 5.95 7.66 14.89; Si52 4.94 3.39 14.73; Cl73 3.44 6.24 17.16; Cl76 3.02 3.13 17.17; O81 1.89 4.81 15.00", "saddle 2": "Si34 2.65 8.17 12.46; Si37 5.44 5.36 12.28; Si41 4.12 6.73 13.64; Si43 4.07 1.47 13.80; Si44 6.67 4.07 13.81; Si48 1.57 4.11 13.73; Si49 3.82 4.21 15.79; Si50 5.92 7.69 14.92; Si52 5.47 2.67 15.30; Cl73 4.49 5.78 16.93; Cl76 2.47 3.39 17.11; O81 2.85 5.02 14.56", "saddle 3": "Si34 2.68 8.13 12.49; Si37 5.41 5.37 12.29; Si41 3.93 6.51 13.72; Si43 4.07 1.43 13.77; Si44 6.72 4.09 13.77; Si48 1.64 4.23 13.73; Si49 4.15 4.01 16.12; Si50 5.80 7.60 14.89; Si52 5.60 2.56 15.19; Cl73 4.79 5.59 17.20; Cl76 2.56 3.38 17.20; O81 2.89 5.26 14.43", "saddle 4": "Si34 2.68 8.17 12.45; Si37 5.40 5.38 12.24; Si41 3.91 6.53 13.64; Si43 4.12 1.46 13.74; Si44 6.70 4.04 13.72; Si48 1.64 4.26 13.69; Si49 2.43 4.30 17.43; Si50 5.76 7.49 14.92; Si52 4.96 3.22 15.10; Cl73 1.40 5.52 18.77; Cl76 3.45 3.04 18.72; O81 2.81 5.37 14.20", "the path's end": "Si34 2.68 8.16 12.45; Si37 5.39 5.39 12.25; Si41 3.89 6.53 13.66; Si43 4.12 1.45 13.71; Si44 6.68 4.04 13.72; Si48 1.61 4.27 13.70; Si49 0.65 5.58 16.96; Si50 5.75 7.52 14.93; Si52 4.87 3.27 15.01; Cl73 -0.13 5.51 18.89; Cl76 2.69 5.77 17.41; O81 2.79 5.37 14.20"}, "notes_on_the_results": {"doubts": ["At saddle 4 none of the step's own bonds is clearly forming or breaking: each is either well beyond a bond's length or little changed by the unstable mode, in which Cl73 moves most. So it's either a very loose saddle or that of another motion on the way, such as a group's turning. Values that rest on it are this path's, and a better path may lie lower."]}, "run_times": ["relaxations with the learned potential PET-MAD and D3(BJ) (81 atoms): 84 s on 8 vCPUs (AMD EPYC).", "search for the step's paths with the learned potential PET-MAD and D3(BJ), 2 runs (81 atoms): 2,562 to 5,302 s each on 16 vCPUs (AMD EPYC, Intel Xeon).", "starts for a second search with the learned potential PET-MAD and D3(BJ), 2 runs (81 atoms): 137 to 231 s each on 8 vCPUs (AMD EPYC, Intel Xeon).", "searches for saddles and their ends with a learned potential, and not DFT, 2 runs (81 atoms): 29 to 47 s each on one shared H100.", "single points on a second search's paths with the learned potential PET-MAD and D3(BJ), 2 runs (81 atoms): 70 to 77 s each on 4 vCPUs (AMD EPYC, Intel Xeon).", "search for the lowest product with the learned potential PET-MAD and D3(BJ) (81 atoms): 149 s on 16 vCPUs (AMD EPYC).", "first guesses at the step's saddles with the learned potential PET-MAD and D3(BJ) (81 atoms): 265 s on 16 vCPUs (AMD EPYC).", "relaxations with a learned potential, and not DFT (78 atoms): 7 s on one shared H100.", "checks of the proposed structures with the learned potential PET-MAD and D3(BJ) (81 atoms): 22 s on 8 vCPUs (AMD EPYC).", "single points of a molecule or a capped cluster in HSE06-D3(BJ), ωB97M-V, r²SCAN+rVV10, in a triple-zeta basis, in PySCF, 7 runs (28 to 31 atoms): 342 to 511 s each on 16 vCPUs (AMD EPYC, Intel Xeon).", "single points of a molecule or a capped cluster in HSE06-D3(BJ), ωB97M-V, r²SCAN+rVV10, in a triple-zeta basis, in PySCF (3 atoms): 21 s on 8 vCPUs (AMD EPYC)."]}